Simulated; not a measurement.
{"material": "amorphous SiO₂/largely crystalline HfO₂ with an oxide layer of 75% Nb and 25% Al", "family": "dipole layers between amorphous silica and largely crystalline hafnia", "design": {"dopant": "Nb", "codopant": "Al", "share": 25}, "added_cations_1e14_per_cm2": {"Al": 1.81, "Nb": 5.44}, "method": "Learned potentials made this structure. NEP89 quenched the two films, and PET-MAD relaxed them, and then, with every mass set to 25 u, melted the middle of the stack at 5000 K, held it at 3200 K for 4.5 ps, cooled it to 1400 K in 9 ps and then to 100 K, and relaxed it. r²SCAN at 500 eV (PAW, Γ point, dipole correction) then relaxed it for up to 12 steps, towards 0.12 eV/Å. Atoms tagged 0 stayed where the potentials put them, and those tagged 2 moved as one body. The undoped stacks' and crystalline oxides' values were calculated beforehand in the DFT code, with the same PAW files. A threshold shift is the vacuum step of a blank, which is the same stack with a layer of HfO₂, less this stack's.", "check_against_measurements": "This method missed its check: for six elements, differences between mean shifts were 0.32 V off, where 0.25 was allowed and predicting no change gives 0.44. That supports a large change's direction, and not its size. The other quantities are unchecked. Measured with Al alone, in other stacks: +40 mV for each 10¹⁴/cm² (Suarez-Segovia et al., IEEE Electron Device Letters), and +0.12 V for 0.56 nm of its oxide (Zheng et al., IEEE Transactions on Electron Devices, 2022). No measured shift was compared for Nb.", "limits": "There is no silicon channel, gate metal or fixed charge, and the layer was put at the interface by hand. The potentials have no explicit long-range electrostatics. PET-MAD's energies favour large dipoles more than r²SCAN's do, so it probably exaggerates differences between layers. The slab's free faces can set its gap. The melt's height is fixed by an assumed volume for each oxide, which the added thickness mostly repeats.", "note": "This is one small glass. Its step scatters from glass to glass by 0.6 to 1.2 V, depending on the layer, so only the mean of many is a prediction. A state's shares are as the DFT code divides it among the atoms, and another division would give other shares.", "zero_of_the_shifts": "The blank only adds HfO₂ to HfO₂, which should shift nothing, yet its vacuum step lies 0.26 ± 0.05 V from that of the stack with no layer, for an unknown cause. So the zero of these shifts is unsure by about that much, and those from the blank were mostly more negative than the measured ones. This layer's mean shift is negative from the blank and positive from the stack with no layer, so the calculation doesn't show which way it moves a threshold.", "threshold_shift_of_all_cells_V": {"mean": -0.023, "standard_error": 0.067, "cells": 127, "mean_from_the_stack_with_no_layer": 0.238}, "r2SCAN": {"vacuum_step_hafnia_less_silica_eV": -2.158, "slab_gap_eV": 3.248, "highest_filled_state_shares": {"Si": 0.01, "O": 0.95, "Hf": 0.0, "Nb": 0.03, "Al": 0.01}, "lowest_empty_state_shares": {"Si": 0.01, "O": 0.33, "Hf": 0.05, "Nb": 0.61, "Al": 0.0}, "threshold_shift_V": 0.066, "largest_force_left_eV_per_angstrom": 0.116, "dopants": {"Al": {"effective_coordination_number": 3.92, "oxygen_bond_angstrom": 1.757, "share_of_its_oxygens_on_Si": 0.38, "share_of_its_oxygens_on_Hf": 0.12}, "Nb": {"effective_coordination_number": 4.35, "oxygen_bond_angstrom": 1.902, "share_of_its_oxygens_on_Si": 0.31, "share_of_its_oxygens_on_Hf": 0.5}}, "Si_O_Si_bridges": 39, "oxygens_on_one_Si": 18, "O_O_bonds": 0}, "structure_from_the_learned_potentials": {"cell_angstrom": [10.5, 10.5, 30.0], "elements": "Si O Si Si Si O O O O Si O O Si O O O O O Si O O Si O O Si Si O Si O Si O O O O Si O O Si O Si O O O Si Si O Si Si Si O Si O O O Si O O O O O O O O Si O O O O O Si O O O Hf Hf Hf Hf Hf Hf O Hf O Hf O O O O O Hf Hf O O O O Hf O O O Hf O O O O O Hf O O O O Hf Hf Hf Hf O O O O O O O O Hf O Hf O O O Hf O O O O Hf O O O O Hf O Hf O O Hf O O Nb O O O O Nb Al O O O Nb O Nb O O Al Nb Nb O O O O O O O", "tags": "11110110001110111110001100100110001001000111100100111100011001000011011112122121111121212221122221111212121121221211221111211221112211222222122211111111111111111111111111", "positions_angstrom": [[9.741, 7.51, 12.078], [0.401, 8.637, 15.249], [4.442, 7.886, 14.071], [2.704, 7.943, 9.534], [8.864, 7.868, 6.603], [0.286, 0.45, 14.059], [2.245, 7.686, 11.052], [5.533, 2.681, 6.94], [7.373, 4.471, 6.3], [2.384, 2.802, 9.156], [2.576, 6.512, 16.258], [9.324, 4.047, 10.499], [4.483, 4.667, 11.923], [10.433, 10.126, 8.831], [3.351, 9.426, 9.553], [9.132, 1.442, 10.032], [9.542, 7.709, 10.48], [3.294, 1.665, 9.927], [8.08, 7.527, 9.694], [9.747, 3.645, 5.651], [7.304, 3.575, 8.744], [9.928, 2.061, 6.031], [4.409, 3.096, 12.412], [6.602, 4.823, 16.264], [4.35, 5.27, 9.06], [6.373, 3.944, 7.45], [5.981, 10.492, 16.213], [0.784, 9.171, 7.819], [3.167, 4.187, 8.941], [10.456, 4.674, 17.457], [9.315, 0.368, 18.148], [6.188, 0.344, 5.921], [8.029, 0.079, 7.767], [1.421, 7.861, 8.504], [10.058, 2.625, 10.68], [2.064, 2.247, 7.692], [4.922, 0.519, 8.274], [0.165, 2.028, 13.732], [10.311, 8.581, 6.682], [8.949, 4.845, 6.433], [3.718, 6.763, 9.139], [1.359, 3.835, 17.174], [8.268, 6.953, 12.521], [8.45, 4.602, 9.284], [4.186, 0.324, 9.694], [1.906, 10.106, 7.135], [2.13, 1.106, 6.559], [9.974, 9.616, 14.326], [5.07, 1.144, 6.774], [5.334, 5.141, 7.791], [4.702, 0.081, 15.209], [4.045, 9.106, 15.101], [5.205, 0.183, 10.962], [7.719, 5.947, 9.781], [7.746, 10.481, 6.161], [3.649, 1.097, 5.975], [9.071, 6.394, 5.928], [5.064, 4.866, 10.44], [4.714, 3.801, 20.456], [9.815, 1.931, 7.66], [0.899, 1.515, 5.56], [4.583, 0.699, 13.695], [9.45, 4.824, 7.99], [9.256, 0.728, 8.599], [8.181, 7.773, 8.088], [7.981, 8.925, 5.721], [2.949, 5.273, 12.021], [5.469, 8.313, 12.882], [8.751, 1.072, 5.444], [2.174, 6.688, 12.307], [6.971, 8.45, 10.376], [1.026, 2.855, 10.021], [1.625, 6.433, 20.896], [6.967, 9.153, 24.127], [8.466, 2.328, 18.733], [8.717, 6.569, 23.028], [5.215, 1.317, 23.026], [3.455, 5.413, 20.44], [5.215, 6.566, 23.029], [8.805, 9.109, 20.244], [6.631, 4.608, 20.254], [7.59, 1.845, 16.778], [6.769, 0.066, 20.531], [3.002, 7.346, 13.541], [1.714, 10.448, 24.497], [0.082, 5.274, 18.99], [10.47, 5.16, 22.549], [8.543, 3.848, 20.337], [10.466, 9.156, 24.128], [1.715, 6.567, 23.033], [10.463, 10.41, 22.544], [3.954, 1.214, 18.718], [5.564, 5.431, 12.831], [3.464, 10.405, 22.542], [10.466, 3.904, 24.13], [6.967, 2.43, 22.738], [1.714, 2.754, 24.553], [5.947, 8.842, 20.254], [7.913, 3.339, 15.399], [0.983, 9.183, 20.164], [8.746, 6.6, 20.871], [8.717, 8.005, 24.555], [0.542, 6.598, 12.53], [5.215, 10.446, 24.498], [7.401, 7.723, 19.723], [10.467, 7.686, 22.738], [5.186, 7.628, 17.421], [3.589, 4.233, 15.107], [8.714, 10.446, 24.502], [5.387, 1.832, 17.573], [8.717, 1.318, 23.028], [3.466, 9.153, 24.126], [0.02, 7.53, 20.136], [1.716, 8.007, 24.556], [5.344, 6.242, 20.831], [10.432, 2.348, 19.494], [6.968, 10.403, 22.542], [3.465, 7.68, 22.74], [8.017, 4.777, 13.956], [7.603, 8.505, 17.744], [3.374, 5.917, 18.492], [3.559, 2.499, 14.16], [10.465, 2.438, 22.735], [3.452, 2.099, 20.363], [7.77, 7.144, 15.374], [6.967, 7.68, 22.739], [8.713, 5.196, 24.5], [0.099, 4.039, 20.56], [6.8, 0.59, 18.613], [8.555, 1.159, 20.813], [5.216, 2.754, 24.552], [3.462, 5.153, 22.546], [10.421, 0.296, 20.28], [5.24, 1.24, 20.987], [6.963, 5.154, 22.544], [3.465, 2.431, 22.738], [5.214, 5.195, 24.502], [3.464, 3.902, 24.129], [8.717, 2.754, 24.555], [1.713, 1.319, 23.024], [2.198, 8.534, 17.654], [5.216, 8.005, 24.553], [6.966, 3.902, 24.128], [1.716, 5.197, 24.509], [10.481, 5.877, 16.393], [7.912, 10.239, 17.014], [7.211, 0.061, 12.529], [6.583, 3.116, 18.854], [9.65, 2.687, 14.767], [3.968, 1.388, 15.939], [6.615, 6.606, 16.748], [6.248, 9.356, 11.656], [9.789, 8.902, 12.906], [8.702, 9.921, 15.324], [1.706, 1.204, 20.945], [6.258, 1.666, 12.508], [2.158, 3.787, 20.354], [3.026, 4.625, 16.822], [1.688, 2.534, 13.878], [4.297, 3.582, 17.581], [3.51, 7.43, 17.529], [0.839, 7.612, 16.714], [7.037, 6.241, 13.72], [9.131, 3.766, 17.33], [10.189, 2.267, 12.226], [5.346, 6.827, 14.948], [6.518, 2.445, 14.278], [7.05, 2.767, 11.466], [10.205, 7.789, 18.167], [7.058, 5.967, 18.674]]}, "structure_after_r2SCAN": {"cell_angstrom": [10.5, 10.5, 30.0], "elements": "Si O Si Si Si O O O O Si O O Si O O O O O Si O O Si O O Si Si O Si O Si O O O O Si O O Si O Si O O O Si Si O Si Si Si O Si O O O Si O O O O O O O O Si O O O O O Si O O O Hf Hf Hf Hf Hf Hf O Hf O Hf O O O O O Hf Hf O O O O Hf O O O Hf O O O O O Hf O O O O Hf Hf Hf Hf O O O O O O O O Hf O Hf O O O Hf O O O O Hf O O O O Hf O Hf O O Hf O O Nb O O O O Nb Al O O O Nb O Nb O O Al Nb Nb O O O O O O O", "tags": "11110110001110111110001100100110001001000111100100111100011001000011011112122121111121212221122221111212121121221211221111211221112211222222122211111111111111111111111111", "positions_angstrom": [[9.683, 7.504, 12.123], [0.218, 8.585, 15.4], [4.361, 7.881, 14.072], [2.698, 7.938, 9.532], [8.864, 7.868, 6.603], [0.119, 0.418, 14.189], [2.238, 7.677, 11.049], [5.533, 2.681, 6.94], [7.373, 4.471, 6.3], [2.384, 2.802, 9.156], [2.402, 6.446, 16.346], [9.321, 4.018, 10.506], [4.449, 4.674, 11.925], [10.433, 10.126, 8.831], [3.337, 9.425, 9.554], [9.114, 1.423, 10.036], [9.486, 7.754, 10.532], [3.295, 1.666, 9.925], [8.06, 7.527, 9.694], [9.747, 3.645, 5.651], [7.304, 3.575, 8.744], [9.928, 2.061, 6.031], [4.372, 3.104, 12.415], [6.496, 4.765, 16.298], [4.35, 5.27, 9.06], [6.373, 3.944, 7.45], [5.784, 10.425, 16.262], [0.784, 9.171, 7.819], [3.167, 4.187, 8.941], [10.283, 4.519, 17.585], [9.03, 0.27, 18.26], [6.188, 0.344, 5.921], [8.029, 0.079, 7.767], [1.421, 7.861, 8.504], [10.05, 2.594, 10.693], [2.064, 2.247, 7.692], [4.922, 0.519, 8.274], [0.059, 1.978, 13.764], [10.311, 8.581, 6.682], [8.949, 4.845, 6.433], [3.718, 6.763, 9.139], [1.187, 3.683, 17.323], [8.232, 6.9, 12.578], [8.461, 4.589, 9.285], [4.17, 0.32, 9.683], [1.906, 10.106, 7.135], [2.13, 1.106, 6.559], [9.831, 9.567, 14.443], [5.07, 1.144, 6.774], [5.334, 5.141, 7.791], [4.555, 0.067, 15.201], [3.897, 9.102, 15.075], [5.174, 0.17, 10.962], [7.744, 5.939, 9.791], [7.746, 10.481, 6.161], [3.649, 1.097, 5.975], [9.071, 6.394, 5.928], [5.055, 4.88, 10.453], [4.385, 3.645, 20.516], [9.815, 1.931, 7.66], [0.899, 1.515, 5.56], [4.503, 0.695, 13.694], [9.45, 4.824, 7.99], [9.256, 0.728, 8.599], [8.181, 7.773, 8.088], [7.981, 8.925, 5.721], [2.905, 5.257, 12.004], [5.386, 8.313, 12.887], [8.751, 1.072, 5.444], [2.129, 6.673, 12.294], [6.914, 8.412, 10.375], [1.028, 2.828, 10.045], [1.291, 6.269, 21.034], [6.611, 8.978, 24.247], [8.178, 2.23, 18.833], [8.361, 6.393, 23.148], [4.858, 1.142, 23.145], [3.117, 5.246, 20.555], [4.859, 6.391, 23.149], [8.535, 9.008, 20.32], [6.307, 4.513, 20.327], [7.364, 1.781, 16.855], [6.446, -0.048, 20.623], [2.938, 7.305, 13.548], [1.358, 10.272, 24.616], [-0.178, 5.11, 19.12], [10.114, 4.985, 22.669], [8.212, 3.732, 20.452], [10.11, 8.98, 24.248], [1.359, 6.392, 23.152], [10.106, 10.234, 22.664], [3.64, 1.237, 18.752], [5.492, 5.437, 12.875], [3.108, 10.229, 22.661], [10.11, 3.728, 24.25], [6.611, 2.255, 22.858], [1.357, 2.578, 24.673], [5.693, 8.702, 20.304], [7.807, 3.265, 15.456], [0.684, 9.035, 20.312], [8.424, 6.485, 20.969], [8.361, 7.829, 24.675], [0.501, 6.599, 12.526], [4.859, 10.27, 24.618], [7.166, 7.638, 19.742], [10.111, 7.51, 22.858], [4.941, 7.454, 17.489], [3.339, 4.195, 15.115], [8.358, 10.271, 24.622], [5.124, 1.795, 17.646], [8.361, 1.142, 23.147], [3.11, 8.978, 24.246], [-0.264, 7.384, 20.257], [1.359, 7.832, 24.676], [4.971, 6.081, 20.966], [10.112, 2.213, 19.639], [6.612, 10.228, 22.662], [3.109, 7.504, 22.86], [7.92, 4.722, 14.029], [7.359, 8.424, 17.777], [3.037, 5.784, 18.621], [3.467, 2.497, 14.124], [10.109, 2.262, 22.855], [3.111, 1.948, 20.472], [7.67, 7.059, 15.461], [6.611, 7.505, 22.858], [8.357, 5.02, 24.619], [-0.235, 3.894, 20.704], [6.519, 0.518, 18.704], [8.224, 1.022, 20.946], [4.86, 2.578, 24.672], [3.106, 4.977, 22.666], [10.09, 0.143, 20.38], [4.878, 1.058, 21.093], [6.607, 4.979, 22.664], [3.109, 2.255, 22.858], [4.858, 5.019, 24.622], [3.108, 3.726, 24.249], [8.361, 2.579, 24.675], [1.357, 1.144, 23.144], [1.959, 8.391, 17.828], [4.86, 7.829, 24.672], [6.61, 3.726, 24.247], [1.359, 5.021, 24.628], [10.341, 5.732, 16.524], [7.66, 10.18, 17.061], [7.159, 0.009, 12.526], [6.298, 3.034, 18.932], [9.565, 2.691, 14.795], [3.826, 1.381, 15.923], [6.432, 6.537, 16.786], [6.184, 9.319, 11.648], [9.708, 8.862, 13.012], [8.517, 9.869, 15.402], [1.376, 1.039, 21.062], [6.211, 1.617, 12.512], [1.818, 3.622, 20.529], [2.79, 4.554, 16.845], [1.604, 2.429, 13.863], [4.167, 3.615, 17.548], [3.276, 7.289, 17.693], [0.622, 7.5, 16.842], [6.986, 6.209, 13.776], [8.955, 3.62, 17.426], [10.127, 2.202, 12.242], [5.275, 6.846, 14.971], [6.465, 2.373, 14.302], [7.026, 2.729, 11.507], [9.952, 7.633, 18.278], [6.775, 5.866, 18.763]]}, "run_times": ["melt and quench of 2 cells with the learned potential PET-MAD, 64 runs (170 atoms): 2,141 to 6,332 s each on 4 vCPUs (AMD EPYC, Intel Xeon).", "r²SCAN relaxation, 128 runs (170 atoms): 119 to 1,205 s each on 16 vCPUs (AMD EPYC, Intel Xeon).", "HSE06 single point, 4 runs (170 atoms): 407 to 812 s each on 16 vCPUs (AMD EPYC)."]}